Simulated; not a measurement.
{"formula": "CdV2O4", "space_group": "I4_1/a", "property": "effective masses", "method": {"name": "r²SCAN+U without spin–orbit coupling or phonons, as the bare bands' conductivity masses, averaged over each edge's carriers at 300 K", "program": "The DFT code and BoltzTraP2 26.3.1"}, "notes": ["A carrier's mass is the harmonic mean over directions.", "The distance to the next band is the least at one k-point, among the states within 0.1 eV of the edge.", "The masses are averaged over magnetic domains.", "The moments are held in their order, which a real crystal may have lost at 300 K. Another order, even of nearly the same energy, can halve or double a heavy mass.", "These masses can depend strongly on the U, and with the same U two codes differed by a quarter in one of our tests. Real carriers in such a crystal may hop as small polarons, which are left out.", "The remaining notes are on the crystal's structure and ground state.", "In our tests on oxides, the gap in r²SCAN with a U missed measured ones by 0.5 eV on average, and was about as often too wide as too narrow.", "r²SCAN+U can choose the wrong magnetic order, or give one to a crystal that really has none.", "With a U, an order of the d orbitals can distort a crystal far more than it really does."], "caution": "Some of these results are doubtful; see the notes after them.", "values": {"electron_mass_mₑ": 31, "electron_masses_by_direction_mₑ": {"in the ab plane": 44, "along c": 19}, "electron_density_of_states_mass_mₑ": 19, "effective_density_of_conduction_states_at_300_K_per_cm3": 2.1e+21, "distance_to_the_next_conduction_band_of_its_spin_eV": 0.04, "hole_mass_mₑ": 8.8, "hole_masses_by_direction_mₑ": {"in the ab plane": 12, "along c": 5.8}, "hole_density_of_states_mass_mₑ": 13, "effective_density_of_valence_states_at_300_K_per_cm3": 1.2e+21, "distance_to_the_next_valence_band_of_its_spin_eV": 0.01}, "structure": {"origin_choice": 2, "cell": {"a": 6.232, "c": 8.508}, "sites": [["Cd", "4a", 0, 0.25, 0.125], ["V", "8d", 0, 0, 0.5], ["O", "16f", 0.0096, 0.0369, 0.735]], "relaxed_in": "r²SCAN+U (U = 1 eV on V)", "starting_structure": "a measured one from the Crystallography Open Database"}, "ground_state": {"method": "r²SCAN+U", "program": "dft", "energy_above_hull_meV_per_atom": 0, "magnetic_order": "antiferromagnetic", "kind_of_order_is_decided_in_this_method": false}, "notes_on_the_results": {"notes": ["The gap of these bands, 1.41 eV, is well under HSE06's, 2.79, but HSE06 can overstate the gaps of such compounds, so either may be the nearer.", "The magnetic cell is twice as large as the crystal's primitive cell. That folds the bands, so the next band can be the same one, brought from another wavevector.", "The remaining notes are on the crystal's structure and ground state.", "The crystal's relaxation began in space group Fd-3m with 14 atoms in the primitive cell, and didn't keep that symmetry."], "on_the_method": {"known_error": "We have no test on magnets or on bands as narrow as its electrons' and holes', whose masses depend strongly on the functional and the U, and whose real carriers often hop as small polarons."}}, "run_times": {"this_property": ["r²SCAN+U single point with band energies, 5 runs (28 atoms, 108 k-points, spin-polarised): from 49 s (bands at 48 k-points) to 3.4 min (bands at 320 k-points) on 16 vCPUs (AMD EPYC), summing to 11 min.", "BoltzTraP2, band interpolation and Boltzmann transport (28 atoms, 26 bands, 337 irreducible k-points): 13 s on 4 vCPUs (AMD EPYC).", "Together these used 3.0 vCPU-hours."]}}